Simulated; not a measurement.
{"formula": "C5H6O4S3", "space_group": "C2/c", "property": "orbital make-up of the electronic states", "method": {"name": "r²SCAN+rVV10, with Löwdin's projections of the states", "program": "our DFT code", "known_error": "In our tests on 61 crystals, our DFT code and VASP agreed within 0.05 eV on a centre and 1 point on a share nine times in ten, but another choice of orbitals often changes a share by 10 to 60% of itself, and typically moves a centre by 0.1 eV, or by 0.3 for an early metal's d and 0.7 for a metal's p."}, "notes": ["Our DFT code projects the states on free atoms' orbitals, made orthogonal by Löwdin's method, and our own script averages over energy, so counts and shares are approximate.", "A shell's centre is the mean energy of the middle 80% of its filled states, over all its element's atoms, and its marks are the means around their 10% and 90% points. Its count includes its share of the bonds, so a formally empty shell has one too.", "Energies are from the valence-band top, and states are counted down to −12 eV. A shell may have gaps between its marks, so its centre is a mean and needn't be a level. Weight in a distant band can pull a mark far out, and the centre too.", "The shares of the highest filled and the lowest empty state are means over any states that are degenerate with them. Those within 0.3 eV can differ, since a flatter band nearby can outweigh that state.", "The rest of the states lies in shells that aren't named, such as most elements' outer s, or in no orbital, as between the atoms.", "The remaining notes are on the crystal's structure and ground state.", "In a crystal of molecules, the gap in r²SCAN+rVV10 was typically 35 to 45% narrower than by G₀W₀ in our tests."], "caution": "Some of these results are doubtful; see the notes after them.", "values": {"filled_shells": {"C 2p": {"electrons_per_atom": 2.3, "centre_eV": -6.14, "lower_mark_eV": -9.0, "upper_mark_eV": -3.3}, "H 1s": {"electrons_per_atom": 0.5, "centre_eV": -6.99, "lower_mark_eV": -11.0, "upper_mark_eV": -3.6}, "O 2p": {"electrons_per_atom": 4.6, "centre_eV": -5.04, "lower_mark_eV": -10.0, "upper_mark_eV": -2.3}, "S 3p": {"electrons_per_atom": 3.9, "centre_eV": -2.67, "lower_mark_eV": -6.8, "upper_mark_eV": -0.4}}, "shares_within_0.3_eV_of_the_valence_band_top_percent": {"S 3p": 95, "C 2p": 2, "O 2p": 1, "H 1s": 1, "the rest": 2}, "shares_within_0.3_eV_of_the_conduction_band_bottom_percent": {"S 3p": 46, "C 2p": 44, "H 1s": 1, "O 2p": 1, "the rest": 8}, "shares_of_the_highest_filled_state_percent": {"S 3p": 95, "C 2p": 2, "H 1s": 1, "O 2p": 1, "the rest": 1}, "shares_of_the_lowest_empty_state_percent": {"S 3p": 44, "C 2p": 44, "H 1s": 1, "O 2p": 1, "the rest": 10}}, "structure": {"cell": {"a": 18.458, "b": 5.921, "c": 7.39, "beta": 92.58}, "sites": [["C", "4e", 0, 0.1848, 0.25], ["C", "8f", 0.1355, 0.2205, 0.119], ["C", "8f", 0.1697, 0.3496, 0.2772], ["H", "8f", 0.1105, 0.3352, 0.0188], ["H", "8f", 0.1778, 0.1236, 0.0546], ["H", "8f", 0.1919, 0.406, 0.6109], ["O", "8f", 0.1715, 0.2764, 0.4323], ["O", "8f", 0.2014, 0.4589, 0.7404], ["S", "4e", 0, 0.4619, 0.25], ["S", "8f", 0.0708, 0.0136, 0.1831]], "relaxed_in": "r²SCAN+rVV10", "starting_structure": "a measured one from the Crystallography Open Database"}, "ground_state": {"method": "r²SCAN+rVV10", "program": "our DFT code", "energy_above_hull_meV_per_atom": 157, "magnetic_order": "none"}, "notes_on_the_results": {"notes": ["What a shell has below the lowest energy that is counted, as in the 2s bands of N, O and F, is left out, so its count can be short. That limit may run through a band here, so the marks and centres of H 1s may depend on it.", "The remaining notes are on the crystal's structure and ground state.", "Its volume ends 5% smaller than in the measured structure from which it began. The calculation leaves out thermal and zero-point expansion."]}, "run_times": {"this_property": ["Our DFT code, r²SCAN+rVV10 single point with density of states (36 atoms, 100 k-points, 800-point k-mesh for the density of states): 57 s on 16 vCPUs (AMD EPYC)."]}}